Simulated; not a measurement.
{"formula": "La3Cu2In7", "space_group": "Cmmm", "property": "electric field gradients and quadrupole couplings", "method": {"name": "r²SCAN", "program": "dft", "known_error": "In our tests on 74 crystals, 83 quadrupole couplings of various elements lay typically 10% from the measured ones, and within 25% four times in five, though small ones can be far off."}, "notes": ["The gradients are for atoms at rest. Vzz is the tensor's principal value of largest size. A coupling is the size of eQVzz/h, for the isotope's tabulated quadrupole moment Q (Stone, IAEA, INDC(NDS)-0833, 2021). A site's number counts its element's sites in the structure's order.", "Spin–orbit coupling is left out, which can move the gradients at and beside In. In our tests it moved some heavy elements' by next to nothing, and Bi's in Bi₂Se₃ by over half."], "caution": "Some of these results are doubtful; see the notes after them.", "structure": {"cell": {"a": 4.631, "b": 28.56, "c": 4.601}, "sites": [["La", "2a", 0, 0, 0], ["La", "4j", 0, 0.3168, 0.5], ["Cu", "4i", 0, 0.1322, 0], ["In", "2c", 0.5, 0, 0.5], ["In", "4i", 0, 0.2218, 0], ["In", "4i", 0, 0.4129, 0], ["In", "4j", 0, 0.0869, 0.5]], "relaxed_in": "r²SCAN", "starting_structure": "a calculated one from the Alexandria database"}, "values": {"sites": {"La1": {"Vzz_1e21_V_per_m2": 4.14, "asymmetry": 0.22, "isotope": "139La", "quadrupole_coupling_size_MHz": 20.6, "highest_NQR_line_MHz": 4.4}, "La2": {"Vzz_1e21_V_per_m2": -1.66, "asymmetry": 0.49, "isotope": "139La", "quadrupole_coupling_size_MHz": 8.25, "highest_NQR_line_MHz": 1.73}, "Cu": {"Vzz_1e21_V_per_m2": -1.24, "asymmetry": 0.5, "Vzz_axis": "along b (towards a neighbouring In)", "isotope": "63Cu", "quadrupole_coupling_size_MHz": 6.62, "highest_NQR_line_MHz": 3.44}, "In1": {"Vzz_1e21_V_per_m2": 9.51, "asymmetry": 0.05, "isotope": "115In", "quadrupole_coupling_size_MHz": 177, "highest_NQR_line_MHz": 29.6}, "In2": {"Vzz_1e21_V_per_m2": -3.61, "asymmetry": 0.68, "isotope": "115In", "quadrupole_coupling_size_MHz": 67.4, "highest_NQR_line_MHz": 10.8}, "In3": {"Vzz_1e21_V_per_m2": 13.2, "asymmetry": 0.05, "isotope": "115In", "quadrupole_coupling_size_MHz": 245, "highest_NQR_line_MHz": 40.9}, "In4": {"Vzz_1e21_V_per_m2": 13.7, "asymmetry": 0.06, "isotope": "115In", "quadrupole_coupling_size_MHz": 257, "highest_NQR_line_MHz": 42.8}}}, "ground_state": {"method": "r²SCAN", "program": "dft", "energy_above_hull_meV_per_atom": 28, "magnetic_order": "none"}, "notes_on_the_results": {"notes": ["At Cu, a coarser mesh of k-points changes the gradient by 5%.", "By Löwdin's projections, Cu's d orbitals hold 9.72 electrons, and dxy + dx²−y² − (dxz + dyz)/2 − dz² is −0.01, with z along the axis of Vzz. These counts move charge from anions to cations, so they compare only between sites with like neighbours, and to about 0.03 electron. A positive imbalance makes Vzz more positive, but uneven p orbitals, which aren't counted, often outweigh it.", "At La1, La2, In1, In2, In3 and In4, a coarser mesh of k-points may change the gradient by up to a quarter, or by 0.04 × 10²¹ V/m² where it is small.", "The remaining notes are on the crystal's structure and ground state.", "The crystal's relaxation began in space group P2/m with 12 atoms in the primitive cell, and ended within 0.03 Å of the higher symmetry of space group Cmmm."]}, "run_times": {"this_property": ["r²SCAN single point with electric field gradients, 2 runs (12 atoms): 17 s (324 k-points) and 35 s (672 k-points) on 16 vCPUs (AMD EPYC).", "r²SCAN single point (12 atoms, 324 k-points): 24 s on 16 vCPUs (AMD EPYC).", "Together these used 20 vCPU-minutes."]}}